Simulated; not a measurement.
{"material": "amorphous AlN", "defect": "interstitial H", "method": "These results are calculated by density functional theory, in the hybrid HSE06 unless a key names another functional. The film is modelled by 6 periodic cells, with no surface, which were chosen from 12 for a low energy and a wide gap. First the learned potential PET-MAD-S 1.6 quenched them from the melt at about 100 K/ps, with springs to keep hot anions from pairing. r²SCAN then aged each by keeping whichever of over 100 local disturbances lowered it, and r²SCAN+rVV10 relaxed it to zero stress. Plain r²SCAN then relaxed its atoms once more. Each site is a random hollow of a cell. The film only relaxes about the defect, and isn't melted or annealed with it, so an impurity that was there during growth may be bonded otherwise. The search can move the defect by a bond or more, and to another place at each charge. Our plane-wave PAW DFT code relaxed each charge at fixed volume and spin, first in r²SCAN (500 eV) from distorted starts and from the neighbouring charges' structures, and then in HSE06 (450 eV) from the best of those, at the k-point (¼, ¼, ¼), with Γ too for the band edges. Spin–orbit coupling and zero-point motion are left out. Charged cells have Kumagai and Oba's correction, and vertical levels that of Gake et al., both in our own code, with the film's dielectric constants from perturbation theory in r²SCAN, at Γ in one to three of its cells.", "known_error": "In our tests, mostly on vacancies, H and main-group guests in oxides and nitrides, a site's thermodynamic level in HSE06 moved by 0.05 eV in VASP at the same structures (root mean square), by 0.2 in a cell four times as large, and by 0.2 with 60% more starts, which moved a mean of six sites by 0.1. Most hardly moved, and a few by 1 eV or more. Those starts moved HSE06's vertical levels by 0.4 eV, and formation energies in both HSE06 and r²SCAN by 0.2, apart from two sites in Si₃N₄. Where we compared them, HSE06's gaps of such cells lay from about 1.5 eV under measured ones (SiO₂ and AlN) to about 1 over (Nb₂O₅), so whether a level near an edge is in a real film's gap isn't settled.", "check_against_measurements": "We found no measured level of an identified defect in an amorphous nitride. In HSE06, eleven vertical levels in amorphous oxides were 0.9 eV from measured absorption, photoemission and detrapping energies (root mean square), which misses our bar of 0.6, though an absorption also has the attraction that these leave out. The error in a change was 1.2 eV, against 2.1 for predicting none. HSE06's thermodynamic levels in two silicate glasses failed against redox potentials in melts: under 80% of pairs were in order, and changes were worse than predicting none. A melt compensates each charge and these cells don't, and the errors follow the defect's charge, by about 1 eV for each unit.", "definitions": "A level is the Fermi level at which two relaxed charges are equal in energy, whatever barrier lies between them. A vertical level keeps the atoms of its first charge, and has no attraction between electron and hole. Each method's edges are its own highest filled and lowest empty levels of the same cell with nothing added. They can be tail states, and they and the film's own traps can lie on the miscoordinated atoms that a fast quench leaves. U is the level at which a charge gains an electron less that at which it loses one. It is given only at sites where every carrier is on or beside the defect, so its mean needn't be the difference of the mean levels. A carrier counts as spread if under about half of it lies in a sphere of 15 atoms' volume. So small a cell can't hold a shallow, hydrogen-like state. A state with no unpaired electron is spin-restricted. Each method has its own state of each charge, which is the lowest that it found, except that one with a spread carrier has to be 0.7 eV lower to count, and one with a carrier trapped elsewhere 0.5 eV. Charges that weren't tried can be lower, as the film itself can trap further carriers. A bond is any contact within 0.45 Å of the covalent radii's sum that no third atom bridges at over 80°. Formation energies have the Fermi level at the method's own valence edge, and exchange atoms with H₂ molecules. They leave out what the glass itself gained, where undoing the defect shows a gain.", "charges_tried": ["+1", "0", "−1"], "sites": 6, "levels": [{"charges": "+1/0", "above_valence_edge_in_hse06_ev": {"mean": 2.91, "standard_deviation": 0.4, "sites": 6}, "below_conduction_edge_in_hse06_ev": {"mean": 0.61, "standard_deviation": 0.37, "sites": 6}, "above_valence_edge_by_site_in_hse06_ev": [2.73, 3.05, 2.5, 3.57, 2.55, 3.04], "above_valence_edge_where_all_carriers_are_on_or_beside_the_defect_in_hse06_ev": {"mean": 2.55, "sites": 1}, "above_valence_edge_in_r2scan_ev": {"mean": 2.26, "standard_deviation": 0.4, "sites": 6}, "notes_on_hse06": ["At 5 of the 6 sites a carrier lies mainly on the film's atoms beyond the defect's first neighbours at charge 0, in a trap that the film has anyway or that the defect made.", "At 1 of the 6 sites the spin changes on the atoms beside the H, and hardly on the H itself."]}, {"charges": "0/−1", "above_valence_edge_in_hse06_ev": {"mean": 2.41, "standard_deviation": 0.52, "sites": 6}, "below_conduction_edge_in_hse06_ev": {"mean": 1.11, "standard_deviation": 0.48, "sites": 6}, "above_valence_edge_by_site_in_hse06_ev": [3.11, 2.52, 2.85, 1.92, 1.77, 2.27], "above_valence_edge_where_all_carriers_are_on_or_beside_the_defect_in_hse06_ev": {"mean": 1.77, "sites": 1}, "above_valence_edge_in_r2scan_ev": {"mean": 1.77, "standard_deviation": 0.52, "sites": 6}, "notes_on_hse06": ["At 5 of the 6 sites a carrier lies mainly on the film's atoms beyond the defect's first neighbours at charge 0, in a trap that the film has anyway or that the defect made.", "At 1 of the 6 sites the spin changes on the atoms beside the H, and hardly on the H itself."]}, {"charges": "+1/−1", "above_valence_edge_in_hse06_ev": {"mean": 2.66, "standard_deviation": 0.26, "sites": 6}, "below_conduction_edge_in_hse06_ev": {"mean": 0.86, "standard_deviation": 0.19, "sites": 6}, "above_valence_edge_by_site_in_hse06_ev": [2.92, 2.79, 2.68, 2.75, 2.16, 2.66], "above_valence_edge_in_r2scan_ev": {"mean": 2.02, "standard_deviation": 0.25, "sites": 6}}], "vertical_levels": [{"from_charge": "0", "to_charge": "+1", "above_valence_edge_in_hse06_ev": {"mean": 1.48, "sites": 1}, "below_conduction_edge_in_hse06_ev": {"mean": 1.91, "sites": 1}, "above_valence_edge_by_site_in_hse06_ev": [null, null, null, null, 1.48, null], "notes_on_hse06": ["At 5 of the 6 sites there is no value, as a carrier lay away from the defect, the orbital nearest the gap wasn't the defect's, the changed state wasn't found on it, or a calculation failed. The mean leaves such sites out."]}, {"from_charge": "−1", "to_charge": "0", "above_valence_edge_in_hse06_ev": {"mean": 0.3, "sites": 1}, "below_conduction_edge_in_hse06_ev": {"mean": 3.43, "sites": 1}, "above_valence_edge_by_site_in_hse06_ev": [0.3, null, null, null, null, null], "notes_on_hse06": ["At 5 of the 6 sites there is no value, as a carrier lay away from the defect, the orbital nearest the gap wasn't the defect's, the changed state wasn't found on it, or a calculation failed. The mean leaves such sites out."]}], "u_by_charge_in_hse06_ev": {"0": {"mean": -0.78, "sites": 1}}, "states_in_hse06": [{"charge": "+1", "sites_by_where_its_carriers_lie": {"on or beside the defect": 6}, "sites_where_it_is_the_lowest_of_the_charges_tried_somewhere_in_the_gap": 6, "sites_by_unpaired_electrons": {"0": 6}, "bonds_of_the_added_H": {"N": {"mean_number": 1.0, "mean_length_angstrom": 1.02}}, "formation_energy_in_hse06_ev": {"mean": -2.52, "standard_deviation": 0.28, "sites": 6}, "formation_energy_in_r2scan_ev": {"mean": -1.85, "standard_deviation": 0.29, "sites": 6}}, {"charge": "0", "sites_by_where_its_carriers_lie": {"some trapped elsewhere in the film": 5, "on or beside the defect": 1}, "sites_where_it_is_the_lowest_of_the_charges_tried_somewhere_in_the_gap": 2, "sites_by_unpaired_electrons": {"1": 6}, "sites_by_element_with_most_spin": {"Al": 6}, "the_guests_spin_and_bonds_are_of": "the 1 of these sites with no carrier elsewhere", "spin_on_the_added_H_where_the_state_has_unpaired_electrons": {"mean": 0.1, "sites": 1}, "bonds_of_the_added_H": {"N": {"mean_number": 1.0, "mean_length_angstrom": 1.03}}, "formation_energy_in_hse06_ev": {"mean": 0.39, "standard_deviation": 0.29, "sites": 6}, "formation_energy_in_r2scan_ev": {"mean": 0.41, "standard_deviation": 0.29, "sites": 6}}, {"charge": "−1", "sites_where_it_is_the_lowest_of_the_charges_tried_somewhere_in_the_gap": 6, "sites_by_unpaired_electrons": {"0": 6}, "bonds_of_the_added_H": {"Al": {"mean_number": 2.0, "mean_length_angstrom": 1.73}}, "formation_energy_in_hse06_ev": {"mean": 2.8, "standard_deviation": 0.59, "sites": 6}, "formation_energy_in_r2scan_ev": {"mean": 2.18, "standard_deviation": 0.59, "sites": 6}}], "film": {"cells": 6, "atoms_in_a_cell": {"Al": 54, "N": 54}, "atoms_of_all_its_cells_by_number_of_bonds_in_r2scan": {"Al": {"3": 6, "4": 301, "5": 17}, "N": {"3": 14, "4": 291, "5": 19}}, "density_in_r2scan_rvv10_g_per_cm3": 3.12, "static_dielectric_constant_in_r2scan": 9.81, "electronic_dielectric_constant_in_r2scan": 4.37, "gap_in_hse06_ev": 3.52, "gap_in_r2scan_ev": 2.77, "cells_found_to_trap_one_hole_stably_with_nothing_added_in_hse06": "6 of 6", "level_of_that_hole_above_valence_edge_in_hse06_ev": {"mean": 0.6, "standard_deviation": 0.09, "sites": 6}, "cells_found_to_trap_one_electron_stably_with_nothing_added_in_hse06": "5 of 6", "level_of_that_electron_above_valence_edge_in_hse06_ev": {"mean": 3.32, "standard_deviation": 0.23, "sites": 6}}, "run_times": ["a batch of r²SCAN relaxations in our DFT code, 101 runs (108 to 109 atoms): 9 to 547 s each on 16 vCPUs (AMD EPYC).", "a batch of r²SCAN single points in our DFT code, 6 runs (108 atoms): 7 to 10 s each on 16 vCPUs (AMD EPYC).", "a batch of HSE06 relaxations in our DFT code, 31 runs (2 to 109 atoms): 13 to 654 s each on 16 vCPUs (AMD EPYC).", "a batch of HSE06 single points in our DFT code, 8 runs (108 to 109 atoms): 16 to 102 s each on 16 vCPUs (AMD EPYC)."]}